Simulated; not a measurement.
{"step": "Al(C2H5)2(dmap)* → Al(C2H5)2* + dmap*", "abbreviations": {"dmap": "1-dimethylamino-2-propoxide, C5H12NO"}, "face": "η₂-CuAl(001)", "about": "Part of a network of reactions for the thermal atomic layer deposition of CuAl on itself. The slab was cut from the crystal at rev-vdW-DF2's lattice (a = 12.064, b = 4.085, c = 6.914 Å), and is 11.3 Å thick, with its lowest 70% of atoms held and Al and Cu outermost. That cell is monoclinic, with β = 124.9°. In rev-vdW-DF2 it had the lowest surface energy of 43 endings of 6 low-index faces that aren't polar, each in its smallest cell, at chemical potentials midway between those of the film's equilibria with its two neighbouring solids. In rev-vdW-DF2's tests of this slab with Cl, CO and an adatom, a finer k-mesh than the energies' moved an energy of adsorption by up to 0.02 eV (1.6%), a wider cell (where the site was the same) by 0.01 eV (1.1%), and more held layers by 0.05 eV (3.6%), where the percentages are of those energies' mean size. The film is taken to be this form of the crystal, though it may grow in another, or be amorphous.", "method": "Plane-wave PAW DFT in our DFT code. rev-vdW-DF2 made the structures and vibrations, from starts that learned potentials proposed, and r²SCAN+rVV10, optB88-vdW and RPBE are single points on those structures. optB88-vdW is close kin to rev-vdW-DF2, so their agreement shows little, and RPBE has no dispersion, so it binds large fragments too weakly. A star marks what is adsorbed. Each fragment is alone in its cell on a clean face, where a film that grows is crowded and rough. Energies are electronic, with no zero-point energy unless they say so. The slab is Al72Cu66, with its lowest 96 atoms held, in a cell of 1.48 nm² by 30 Å, with a dipole correction. Its k-mesh is 2×2 shifted for structures and 3×3 shifted for energies, which are extrapolated from a Gaussian smearing of 0.2 eV. Each energy had a search for lower electronic states. rev-vdW-DF2's also tested for a magnet, and the other methods have spin only where it found one. Wavenumbers are with the slab held still, so by the reduced mass the stretch of a bond to one of its atoms is too low, by up to about half where that atom is much the lighter. Reactants and products are each at their lowest found, and apart, from runs that aren't among those timed here. Free molecules and solids were relaxed in rev-vdW-DF2 too, in cells and meshes of their own, and each method has one cutoff for them and the slab. Atoms count as bonded within 1.22 times the sum of their covalent radii plus 0.1 Å, and hollows of different stacking aren't told apart.", "search": "The learned potential PET-MAD began 32 scans, and refined the lowest. Another learned potential climbed from 32 copies of the lowest tops. A second search began from a low pose of Al(C2H5)2(dmap)* that DFT had relaxed. DFT tried 5 of the lowest paths, and a lower one may exist. Moves between sites and conformers are taken to be faster than the step. One calculator jumped between all these structures, which is the likely cause of any warning on its trajectory's energy.", "known_errors": ["Against 15 barriers of small molecules on Ru, Rh, Ir and NiAl, derived from measurements (three are those of functionals that match molecular beams, one of them RPBE), the mean absolute error was 0.41 eV (46% of the mean size) in rev-vdW-DF2, 0.50 (55%) in r²SCAN+rVV10, 0.35 (39%) in optB88-vdW and 0.16 (18%) in RPBE. On average rev-vdW-DF2 put the 7 from the gas 0.56 eV (77%) too low, the 5 splittings on the surface 0.29 eV (31%) too low and the 3 recombinations 0.28 eV (22%) too high. In rev-vdW-DF2, 29 differences between them of over 0.2 eV (0.87 on average) were 58% off, and 86% had the right sign. So rev-vdW-DF2 missed our pass mark (0.2 eV and 25%, with differences under 50% off and 85% right in sign). RPBE met it. Trends between faces are barely tested. No measured case had a halogen, a precursor or a large ligand, or was on Mo or a silicide.", "In all 26 whole reactions that were checked against tabulated enthalpies (of metal halides, carbonyls and RuO₄), all four methods put the way from the gaseous precursor to the film too far uphill, by a mean 1.6 to 1.9 eV a molecule (47% to 57% of the mean size). Their spread doesn't show this error, and how it's shared among the steps is unknown.", "A random 162 steps were searched again on PET-MAD alone, about three times as hard and from another seed. In rev-vdW-DF2 its top was over 0.1 eV lower (about 14% of a typical barrier) in 24, and that much higher in 11. Only 10 of the lower ones were converged saddles that lead to the products, and those were at most 0.5 eV lower.", "As a test of the program alone, VASP made r²SCAN+rVV10 single points on the same structures for 1099 steps of smaller fragments without spin. Its barriers differed from our DFT code's by a mean 0.004 eV (0.6% of their mean size), and by at most 0.03."], "outcome": "In DFT a rough band between a minimum of the reactants and one of the products showed no saddle above both, so the top is the highest minimum on it.", "top_above_the_reactants_eV": {"rev-vdW-DF2": 0.89, "r²SCAN+rVV10": 0.99, "optB88-vdW": 0.88, "RPBE": 0.71, "range": "0.28 eV, 32% of their mean size (0.11 eV without RPBE)"}, "top_above_the_free_molecule_eV": {"rev-vdW-DF2": -1.23, "r²SCAN+rVV10": -1.39, "optB88-vdW": -1.35, "RPBE": 0.42, "range": "1.81 eV, 165% of their mean size (0.16 eV without RPBE)", "signs": "differ, but only by RPBE's"}, "reaction_energy_eV": {"rev-vdW-DF2": 0.33, "r²SCAN+rVV10": 0.53, "optB88-vdW": 0.35, "RPBE": 0.14, "range": "0.39 eV, 116% of their mean size (0.20 eV without RPBE)", "signs": "agree"}, "rates": {"about": "By transition-state theory, at kT/h over the highest in free energy of the top and the two sides, with no tunnelling, diffusion or count of equivalent paths. Where two fragments meet, a constant is per site, and is to be multiplied by both coverages. The adsorbate's atoms vibrate harmonically on a rigid slab, with imaginary modes and those under 50 cm⁻¹ raised to that, which understates the entropy of what is loosely bound.", "°C": [200, 300, 400], "forward": {"rev-vdW-DF2_zero_point_change_to_the_top_eV": -0.03, "rev-vdW-DF2_prefactor_over_the_top_at_300_°C_per_s": "1.9e+14", "log10_rate_constant_per_s": {"rev-vdW-DF2": [5.0, 6.7, 7.9], "r²SCAN+rVV10": [3.9, 5.9, 7.2], "optB88-vdW": [5.1, 6.8, 8.0], "RPBE": [6.9, 8.3, 9.3], "range": [3.0, 2.4, 2.1], "range_without_RPBE": [1.2, 0.9, 0.8]}}, "backward": {"rev-vdW-DF2_zero_point_change_to_the_top_eV": -0.01, "rev-vdW-DF2_prefactor_over_the_top_at_300_°C_per_s": "3.8e+13", "log10_rate_constant_per_s": {"rev-vdW-DF2": [7.7, 8.8, 9.6], "r²SCAN+rVV10": [8.7, 9.7, 10.3], "optB88-vdW": [7.9, 9.0, 9.8], "RPBE": [7.6, 8.7, 9.5], "range": [1.1, 1.0, 0.8], "range_without_RPBE": [1.0, 0.9, 0.7]}}, "from_the_gas": {"about": "Of an ideal gas that is trapped at every collision, and then either leaves or takes this step, on 15 sites a nm².", "collisions_per_site_and_s_at_10_Pa": [5900.0, 5400.0, 4900.0], "log10_chance_per_collision": {"rev-vdW-DF2": [0.0, 0.0, 0.0], "r²SCAN+rVV10": [0.0, 0.0, 0.0], "optB88-vdW": [0.0, 0.0, 0.0], "RPBE": [-9.9, -8.9, -8.2], "range": [9.9, 8.9, 8.2], "range_without_RPBE": [0.0, 0.0, 0.0]}}}, "in_rev-vdW-DF2": {"apart": {"Al(C2H5)2(dmap)*": "Al to 2 Al and 1 Cu; C to 1 Al; O to 1 Al; N to 1 Al", "Al(C2H5)2*": "Al to 3 Al and 2 Cu; C to 1 Al", "dmap*": "O to 2 Al; N to 1 Al"}, "along_the_path": {"before": {"eV_against_the_top_on_the_structures_mesh": -0.87, "parting_Al1–O22_Å": 1.89, "bonded": "Al to 2 Al and 1 Cu; C to 1 Al; O to 1 Al; N to 1 Al"}, "top": {"eV_against_the_top_on_the_structures_mesh": 0.0, "parting_Al1–O22_Å": 4.81, "bonded": "Al to 2 Al and 1 Cu; C to 1 Al; O to 1 Al; N to 1 Al"}, "after": {"eV_against_the_top_on_the_structures_mesh": 0.0, "parting_Al1–O22_Å": 4.81, "bonded": "Al to 2 Al and 1 Cu; C to 1 Al; O to 1 Al; N to 1 Al"}}, "at_the_top": {"bonds_to_the_slab_Å": {"Al1–Cu(s)": [2.4], "Al1–Al(s)": [2.57, 2.74], "C9–Al(s)": [2.29], "O22–Al(s)": [1.76], "N26–Al(s)": [2.19]}, "own_bonds_Å": {"Al1–C2": 1.98, "C2–C5": 1.54, "Al1–C9": 2.12, "C9–C12": 1.53, "C16–C20": 1.53, "C20–O22": 1.4, "C20–C23": 1.54, "C23–N26": 1.5, "N26–C27": 1.49, "N26–C31": 1.48}, "bader_charge_e": -0.83, "bader_charges_e": {"Al1": 1.72, "C2": -0.65, "C5": 0.03, "C9": -0.85, "C12": 0.02, "C16": 0.03, "C20": 0.57, "O22": -1.35, "C23": 0.27, "N26": -1.11, "C27": 0.28, "C31": 0.28}, "work_function_eV": {"clean": 4.1, "with_it": 3.35}, "d_band_centre_of_the_bonded_atoms_when_clean_eV": -3.42, "largest_move_of_a_slab_atom_Å": 0.43, "wavenumbers_cm-1": "30 50 61 64 66 77 80 91 97 125 129 135 138 164 169 211 218 232 244 259 261 272 288 289 311 352 415 434 436 468 497 512 576 593 604 822 868 871 892 902 928 938 966 977 978 983 998 1055 1075 1093 1117 1151 1155 1166 1169 1198 1208 1214 1261 1304 1324 1344 1354 1357 1360 1363 1382 1390 1406 1417 1419 1424 1430 1436 1437 1438 1439 1446 1449 1450 2758 2852 2888 2905 2909 2911 2914 2916 2924 2941 2949 2965 2967 2969 2975 2978 2981 3003 3004 3006 3026 3037", "structure_Å": "Al1 0.00 0.00 2.02; C2 0.97 0.36 3.71; H3 0.47 1.17 4.25; H4 0.88 -0.54 4.35; C5 2.45 0.69 3.48; H6 2.57 1.62 2.90; H7 2.96 -0.10 2.90; H8 3.01 0.81 4.42; C9 -2.09 0.12 2.35; H10 -2.98 0.50 1.80; H11 -1.94 0.95 3.07; C12 -2.47 -1.19 3.04; H13 -2.68 -1.97 2.29; H14 -1.67 -1.58 3.70; H15 -3.38 -1.08 3.66; C16 -4.33 2.77 3.98; H17 -4.08 1.73 3.76; H18 -3.52 3.20 4.59; H19 -5.26 2.79 4.56; C20 -4.47 3.57 2.68; H21 -5.27 3.08 2.07; O22 -3.27 3.54 1.97; C23 -4.91 5.02 2.94; H24 -4.91 5.25 4.02; H25 -4.19 5.70 2.45; N26 -6.27 5.36 2.40; C27 -7.30 4.54 3.10; H28 -7.20 4.68 4.19; H29 -8.29 4.87 2.78; H30 -7.18 3.48 2.85; C31 -6.53 6.78 2.74; H32 -6.47 6.92 3.83; H33 -7.52 7.07 2.37; H34 -5.77 7.41 2.25; Al(s) 1.17 1.12 -0.19; Cu(s) 0.49 -1.27 0.03; Al(s) -1.69 0.21 0.09; Al(s) -2.88 3.97 0.31; Al(s) -6.44 5.05 0.24"}}, "notes": ["Whatever has over nine atoms other than H is in a wider cell than the rest. Each energy is taken against its own cell's clean slab.", "Another path has a saddle in rev-vdW-DF2, at +0.16 eV from this top.", "No barrier was sought between the gas and its adsorbed state."], "run_times": ["a search for a fragment's poses with the learned potential PET-MAD (172 atoms): 1,946 s on 16 vCPUs (AMD EPYC).", "a search for a step's saddles with the learned potential PET-MAD, 2 runs (172 atoms): 2,382 to 4,860 s each on 16 vCPUs (Intel Xeon).", "rev-vdW-DF2 search for a saddle and its ends in our DFT code, with the learned potential PET-MAD choosing the steps, 2 runs (172 atoms): 2,815 to 5,880 s each on 16 vCPUs (AMD EPYC, Intel Xeon).", "rev-vdW-DF2 relaxation of a slab in our DFT code (138 atoms): 83 s on 16 vCPUs (AMD EPYC).", "rev-vdW-DF2 single point on a slab in our DFT code, with a search for lower electronic states, 3 runs (138 to 172 atoms): 58 to 1,131 s each on 16 vCPUs (AMD EPYC, Intel Xeon).", "r²SCAN+rVV10 single point on a slab in our DFT code, with a search for lower electronic states, 2 runs (138 to 172 atoms): 311 to 583 s each on 16 vCPUs (AMD EPYC, Intel Xeon).", "optB88-vdW single point on a slab in our DFT code, with a search for lower electronic states, 2 runs (138 to 172 atoms): 105 to 238 s each on 16 vCPUs (AMD EPYC, Intel Xeon).", "RPBE single point on a slab in our DFT code, with a search for lower electronic states, 2 runs (138 to 172 atoms): 104 to 166 s each on 16 vCPUs (AMD EPYC, Intel Xeon).", "searches for saddles and their ends with a learned potential, and not DFT (172 atoms): 40 s on one shared H100.", "rev-vdW-DF2 force constants of an adsorbate by finite differences in our DFT code, 6 runs (172 atoms): 1,315 to 2,204 s each on 16 vCPUs (AMD EPYC, Intel Xeon)."]}